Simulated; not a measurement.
{"subject": "A step of wet etching: the Ti–N bond of Ti(OH)₃–NH₂, attacked in water by HF, with 3 further water molecules", "context": "The cluster is a free molecule that stands for one site of the oxidised surface of a nitride of Ti, with no lattice to hold it. A metal starts with at most four neighbours here, fewer than it has in many solids, and so may react far more easily than its film. Its levels include its uptake of water, which is taken to be fast, so they aren't like for like with a nonmetal's. It can take up only the case's own few waters, which it shares with any second metal, so it may still have too few. The etchant is met in dilute HF. Clusters and etchants are crossed systematically, so this needn't be a workable etch, and one step's rate isn't a film's etch rate.", "cluster_smiles": "[OH][Ti:1]([OH])([OH])[NH2:2]", "etchant_smiles": "[FH:3]", "numbered_atoms": "1 is the centre, 2 leaves it, and 3 or an atom like it attacks. Protons on N, O, S and halogens are free to move, so the names are of the starting forms.", "total_charge": 0, "method": {"search": "A learned potential (OrbMol-v2), with a correction for the solvent that we fitted to DFT, searched at random for the complexes, intermediates and saddles, with protons passing directly or by way of the other molecules. It kept only paths on which the named etchant breaks the named bond, though a water may bind the centre too, and which leave the cluster's other bonds whole. So an attack by another of the molecules, on another bond or on a capping group may be faster. Most of that search ran on a quicker network that we taught to copy the potential, which then refined the lowest. A second search tried more of the waters on each metal, and other ways of sharing them and their protons, at the minima and saddles of the likelier paths, and a third did so again at those that then seemed to decide the barrier. DFT converged those that seemed clearly lower, and ωB97M-V chose among them. B3LYP-D4 binds each of a metal's ligands about 10 kJ/mol more weakly than ωB97M-V. That, and its liking for H₃O⁺, were then allowed for in choosing those forms, the paths and the side wells. All structures are closed shells, so no path by way of radicals, or of the solid's own electrons and holes, was searched.", "structures_and_vibrations": "B3LYP-D4 in PySCF, in a C-PCM continuum of water with SMD's radii (but at least 2 Å for metals), then converged the lowest candidates, followed each saddle downhill to both its ends by relaxations in short steps, and gave the vibrations, by differences of its forces. Its basis is def2-SVP on H to F, and def2-TZVP on heavier atoms without the main groups' f functions, with diffuse functions on N, chalcogens and halogens. Every structure, vibration and energy here is from DFT or beyond. ", "energies": "Final energies are single points by PySCF, in the def2-TZVPD basis with density fitting, in SMD's continuum of water at 25 °C, with SMD18's radii for Br and I and at least 2 Å for each metal. Elements past Kr have def2's scalar-relativistic core potentials, and there is no other relativity, no spin–orbit coupling and no counterpoise correction. The second continuum is C-PCM, with 1.2 times the van der Waals radii (1.32 Å for H, and at least 2.4 Å for metals) and no surface tensions. The values in a vacuum are on the same structures. There most ions with two or more negative charges don't bind their last electrons, which only the basis holds in. CCSD(T) is a composite estimate of its basis limit in a vacuum, with ωB97M-V's solvation energy added: Hartree–Fock in quadruple zeta, MP2's correlation extrapolated from triple and quadruple zeta (both by PySCF), and Psi4's DLPNO-CCSD(T) less its local MP2 in triple zeta, with its normal cut-offs, but for a tight one on pairs and looser ones on triples. The bases are jun-cc-pV(n+d)Z for H, B to F and Al to Cl, cc-pwCVnZ for the d block, and aug-cc-pwCVnZ less its highest diffuse shell for the heavier p block, with core potentials from Cu on. The d block's outer cores and the heavier p block's d shells are correlated, and other cores are frozen. On 14 small reactions of ours, the local approximation was 0.014 eV (0.6% of their mean size) from canonical CCSD(T) on average, and at most 0.04 eV (3%), and bound every complex a little too weakly.", "charges_and_bond_orders": "Charges, Wiberg's bond orders (both in intrinsic atomic orbitals) and frontier levels are ωB97M-V's in SMD. Atoms are numbered by their lines in that point's own structure, and angles are in degrees.", "free_energies": "A free energy adds to each method's energy the zero-point and thermal terms of a rigid rotor and harmonic oscillator, with Grimme's free-rotor entropy for soft modes, at 1 mol/L. Each state is the lowest arrangement that was found for it, with no symmetry number or entropy of conformers, so values are for one bond. Changes of conformer and of hydrogen bonds, the moves of protons away from an intermediate's centre or within the reactants' and products' complexes, and a metal's uptake of water are all taken to be fast.", "barriers_and_rates": "The barrier is the largest rise in free energy along the path, from the separate reactants, their complex, or any intermediate that is reached before that rise's top. B3LYP-D4, with estimated thermal terms, judges which minima off the path are so reached. But where such a minimum seemed deep enough to raise the barrier, and its way in lay within about 30 kJ/mol of that top, ωB97M-V at 25 °C settles it for all methods. Every method's barrier is along the path that is lowest by ωB97M-V, which needn't be its own lowest. Rates are Eyring's, with no tunnelling or recrossing. The continuum is that of pure water at 25 °C at every temperature, which is a rough stand-in for a hot or concentrated bath, and its own entropy is counted in the energy. Bringing molecules together costs a gas's entropy here, so a barrier from the separate reactants probably grows too fast with temperature, by roughly 15 kJ/mol in 100 K, and these rates give no reliable activation energy."}, "known_errors": "These calculations missed their check against measurements, in every method. On 31 measured rates of molecules in water, ωB97M-V's barriers are 13 kJ/mol (17%) off on average, which is over a hundredfold in rate. It orders 49 of 53 clearly different pairs of molecules' rates rightly, but its differences are about as far off as the measured ones are large. Against 19 etch rates of Si, Ge and their compounds, each taken as one site's barrier, it's 27 kJ/mol (30%) off, and orders only 16 of 21 clear pairs rightly, so it doesn't predict selectivities. Its 22 activation energies are 30 kJ/mol (51%) too low on average. No molecule tested an oxidation, fluoride's attack on Si, or any bond of Si or Ge but Si–O, and nothing tested HfO₂, ZrO₂, a low-k film or any III–V compound but AlN. For metals, ωB97M-V's barriers are 15 kJ/mol (29%) too low on average for eight exchanges on dissolved Al and Ga. Against nine etch rates of metals' oxides they are 44 (54%) too low, and order only 8 of 14 clear pairs rightly. In our own tests, three new searches in place of the one, with an earlier and less thorough way of following them up, moved 102 barriers by 4 kJ/mol (6%) on average, 13 of them by over 10, and by at most 26. Converging and vibrating the structures again in a triple-zeta basis on every atom moved 21 smaller cases' barriers by 1.2 kJ/mol (1.4%) on average, and by at most 4. The forces leave out the grid's response. Adding it, on a finer grid, moved 34 structures' free energies by 0.3 kJ/mol on average (0.4% of a typical barrier), and by at most 3.", "separate_reactants": {"about": "The zero of every level is the cluster alone at 1 mol/L, and the etchant together with its waters at 1 mol/L, each in the continuum. The cluster's form has NH₃(Ti) and O(Ti) in place of the named form's NH₂(Ti) and OH(Ti), since none was found that is clearly lower by ωB97M-V. Its metal has taken up no more water there, so the other levels include any that it then binds.", "cluster": {"centre": "Ti2", "centre's_charge": 1.43, "centre's_neighbours": [{"atoms": "Ti2–N1", "group": "NH₃, which leaves", "length_ang": 2.144, "bond_order": 0.42, "charge": -0.8, "hydrogen_bonds_accepted": 0}, {"atoms": "Ti2–O3", "group": "OH", "length_ang": 1.855, "bond_order": 0.87, "charge": -0.86, "hydrogen_bonds_accepted": 0, "angle_from_the_leaving_atom": 107}, {"atoms": "Ti2–O4", "group": "O", "length_ang": 1.659, "bond_order": 1.81, "charge": -0.78, "hydrogen_bonds_accepted": 0, "angle_from_the_leaving_atom": 105}, {"atoms": "Ti2–O5", "group": "OH", "length_ang": 1.855, "bond_order": 0.87, "charge": -0.86, "hydrogen_bonds_accepted": 0, "angle_from_the_leaving_atom": 107}], "highest_filled_eV": -11.092, "lowest_empty_eV": 0.663}, "etchant_with_its_waters": {"molecules": "HF + 3 H₂O", "highest_filled_eV": -11.694}}, "mechanism": "binding first: the metal takes a new group, beside its waters or in place of one, and the bond breaks afterwards", "lowest_path_found": [{"point": "the reactants' complex", "molecules": "TiH₁₀NO₅⁺ + F⁻ + H₂O", "free_energy_at_25_C_kJ_per_mol": {"ωB97M-V": -24.7, "PBE0-D3(BJ)": -13.5, "r²SCAN-D4": -24.5, "LC-ωPBE-D3(BJ)": -21.3, "ωB97M-V in C-PCM": -28.4}, "energy_without_thermal_terms_by_ωB97M-V_kJ_per_mol": -91.6, "centre": "Ti2", "centre's_charge": 1.39, "centre's_neighbours": [{"atoms": "Ti2–N5", "group": "NH₃, which leaves", "length_ang": 2.193, "bond_order": 0.38, "charge": -0.78, "hydrogen_bonds_accepted": 0}, {"atoms": "Ti2–O3", "group": "OH₂", "length_ang": 2.109, "bond_order": 0.37, "charge": -0.73, "hydrogen_bonds_accepted": 0, "angle_from_the_leaving_atom": 160}, {"atoms": "Ti2–O4", "group": "O", "length_ang": 1.647, "bond_order": 1.94, "charge": -0.69, "hydrogen_bonds_accepted": 0, "angle_from_the_leaving_atom": 97}, {"atoms": "Ti2–O7", "group": "OH₂", "length_ang": 2.499, "bond_order": 0.13, "charge": -0.79, "hydrogen_bonds_accepted": 0, "angle_from_the_leaving_atom": 81}, {"atoms": "Ti2–O8", "group": "OH", "length_ang": 1.874, "bond_order": 0.87, "charge": -0.85, "hydrogen_bonds_accepted": 0, "angle_from_the_leaving_atom": 92}, {"atoms": "Ti2–O9", "group": "OH₂", "length_ang": 2.18, "bond_order": 0.3, "charge": -0.74, "hydrogen_bonds_accepted": 0, "angle_from_the_leaving_atom": 81}]}, {"point": "saddle 1", "what": "Between the two ends of its descents, Ti2–F6 forms.", "unstable_mode_per_cm": "97i", "that_mode_mostly_changes": ["Ti2–F6"], "free_energy_at_25_C_kJ_per_mol": {"ωB97M-V": -1.4, "PBE0-D3(BJ)": 7.4, "r²SCAN-D4": -2.1, "LC-ωPBE-D3(BJ)": 0.7, "ωB97M-V in C-PCM": -1.1}, "energy_without_thermal_terms_by_ωB97M-V_kJ_per_mol": -69.0, "centre": "Ti2", "centre's_charge": 1.4, "centre's_neighbours": [{"atoms": "Ti2–N5", "group": "NH₃, which leaves", "length_ang": 2.174, "bond_order": 0.4, "charge": -0.78, "hydrogen_bonds_accepted": 0}, {"atoms": "Ti2–O1", "group": "OH", "length_ang": 1.87, "bond_order": 0.85, "charge": -0.82, "hydrogen_bonds_accepted": 1, "angle_from_the_leaving_atom": 91}, {"atoms": "Ti2–O3", "group": "OH₂", "length_ang": 2.108, "bond_order": 0.36, "charge": -0.72, "hydrogen_bonds_accepted": 0, "angle_from_the_leaving_atom": 156}, {"atoms": "Ti2–O4", "group": "O", "length_ang": 1.638, "bond_order": 1.98, "charge": -0.66, "hydrogen_bonds_accepted": 0, "angle_from_the_leaving_atom": 100}, {"atoms": "Ti2–F6", "group": "F", "length_ang": 2.762, "bond_order": 0.07, "charge": -0.69, "hydrogen_bonds_accepted": 3, "angle_from_the_leaving_atom": 75}, {"atoms": "Ti2–O9", "group": "OH₂", "length_ang": 2.152, "bond_order": 0.31, "charge": -0.74, "hydrogen_bonds_accepted": 0, "angle_from_the_leaving_atom": 80}]}, {"point": "intermediate 1", "what": "an intermediate with the bond whole, and a new group other than water on the metal", "molecules": "TiH₈NO₄F + 2 H₂O", "free_energy_at_25_C_kJ_per_mol": {"ωB97M-V": -50.9, "PBE0-D3(BJ)": -36.2, "r²SCAN-D4": -47.1, "LC-ωPBE-D3(BJ)": -43.3, "ωB97M-V in C-PCM": -53.9}, "energy_without_thermal_terms_by_ωB97M-V_kJ_per_mol": -115.4, "centre": "Ti2", "centre's_charge": 1.4, "centre's_neighbours": [{"atoms": "Ti2–N5", "group": "NH₃, which leaves", "length_ang": 2.215, "bond_order": 0.35, "charge": -0.79, "hydrogen_bonds_accepted": 0}, {"atoms": "Ti2–O1", "group": "OH", "length_ang": 1.885, "bond_order": 0.83, "charge": -0.87, "hydrogen_bonds_accepted": 0, "angle_from_the_leaving_atom": 90}, {"atoms": "Ti2–O3", "group": "OH₂", "length_ang": 2.217, "bond_order": 0.27, "charge": -0.74, "hydrogen_bonds_accepted": 0, "angle_from_the_leaving_atom": 79}, {"atoms": "Ti2–O4", "group": "O", "length_ang": 1.658, "bond_order": 1.87, "charge": -0.74, "hydrogen_bonds_accepted": 0, "angle_from_the_leaving_atom": 95}, {"atoms": "Ti2–F6", "group": "F", "length_ang": 1.92, "bond_order": 0.54, "charge": -0.59, "hydrogen_bonds_accepted": 1, "angle_from_the_leaving_atom": 157}, {"atoms": "Ti2–O8", "group": "OH₂", "length_ang": 2.5, "bond_order": 0.13, "charge": -0.78, "hydrogen_bonds_accepted": 0, "angle_from_the_leaving_atom": 77}]}, {"point": "saddle 2", "what": "Between the two ends of its descents, Ti2–N5 breaks.", "unstable_mode_per_cm": "149i", "that_mode_mostly_changes": ["Ti2–N5"], "free_energy_at_25_C_kJ_per_mol": {"ωB97M-V": -18.0, "PBE0-D3(BJ)": -7.4, "r²SCAN-D4": -19.5, "LC-ωPBE-D3(BJ)": -10.5, "ωB97M-V in C-PCM": -27.0}, "energy_without_thermal_terms_by_ωB97M-V_kJ_per_mol": -79.5, "centre": "Ti2", "centre's_charge": 1.43, "centre's_neighbours": [{"atoms": "Ti2–N5", "group": "NH₃, which leaves", "length_ang": 2.948, "bond_order": 0.07, "charge": -0.85, "hydrogen_bonds_accepted": 1}, {"atoms": "Ti2–O1", "group": "OH", "length_ang": 1.874, "bond_order": 0.84, "charge": -0.86, "hydrogen_bonds_accepted": 0, "angle_from_the_leaving_atom": 85}, {"atoms": "Ti2–O3", "group": "O", "length_ang": 1.662, "bond_order": 1.79, "charge": -0.71, "hydrogen_bonds_accepted": 1, "angle_from_the_leaving_atom": 166}, {"atoms": "Ti2–O4", "group": "OH₂", "length_ang": 2.171, "bond_order": 0.29, "charge": -0.73, "hydrogen_bonds_accepted": 0, "angle_from_the_leaving_atom": 76}, {"atoms": "Ti2–F6", "group": "F", "length_ang": 1.865, "bond_order": 0.65, "charge": -0.59, "hydrogen_bonds_accepted": 0, "angle_from_the_leaving_atom": 77}, {"atoms": "Ti2–O8", "group": "OH₂", "length_ang": 2.156, "bond_order": 0.31, "charge": -0.73, "hydrogen_bonds_accepted": 0, "angle_from_the_leaving_atom": 65}]}, {"point": "the products' complex", "molecules": "TiH₂O₃F⁻ + NH₄⁺ + 3 H₂O", "free_energy_at_25_C_kJ_per_mol": {"ωB97M-V": -44.8, "PBE0-D3(BJ)": -48.7, "r²SCAN-D4": -50.7, "LC-ωPBE-D3(BJ)": -44.3, "ωB97M-V in C-PCM": -50.8}, "energy_without_thermal_terms_by_ωB97M-V_kJ_per_mol": -107.0, "centre": "Ti2", "centre's_charge": 1.45, "centre's_neighbours": [{"atoms": "Ti2–N5", "group": "NH₄, which leaves", "length_ang": 3.871, "bond_order": 0, "charge": -0.62, "hydrogen_bonds_accepted": 0}, {"atoms": "Ti2–O1", "group": "OH", "length_ang": 1.876, "bond_order": 0.78, "charge": -0.85, "hydrogen_bonds_accepted": 1}, {"atoms": "Ti2–O3", "group": "O", "length_ang": 1.662, "bond_order": 1.8, "charge": -0.79, "hydrogen_bonds_accepted": 0}, {"atoms": "Ti2–O4", "group": "OH", "length_ang": 1.883, "bond_order": 0.76, "charge": -0.84, "hydrogen_bonds_accepted": 1}, {"atoms": "Ti2–F6", "group": "F", "length_ang": 1.874, "bond_order": 0.59, "charge": -0.59, "hydrogen_bonds_accepted": 1}]}], "barrier": {"at_25_C_kJ_per_mol": {"ωB97M-V": 32.9, "PBE0-D3(BJ)": 28.8, "r²SCAN-D4": 27.6, "LC-ωPBE-D3(BJ)": 32.8, "ωB97M-V in C-PCM": 27.2}, "range_over_the_methods_kJ_per_mol": 5.7, "that_range_as_percent_of_ωB97M-V's_barrier": 17, "by_ωB97M-V_it_runs": "from intermediate 1 to saddle 2", "its_parts_by_ωB97M-V_kJ_per_mol": {"energy_in_a_vacuum": 26.2, "the_continuum": 9.6, "zero_point_energy": -3.8, "thermal_enthalpy": -1.4, "minus_T_times_entropy": 2.3}, "the_same_rise_by_the_structures'_B3LYP-D4_kJ_per_mol": 31.2}, "rates": [{"celsius": 25, "barrier_by_ωB97M-V_kJ_per_mol": 32.9, "log10_of_the_rate_per_second_with_1_mol_per_L_of_etchant": {"ωB97M-V": 7.0, "PBE0-D3(BJ)": 7.7, "r²SCAN-D4": 8.0, "LC-ωPBE-D3(BJ)": 7.0, "ωB97M-V in C-PCM": 8.0}}, {"celsius": 80, "barrier_by_ωB97M-V_kJ_per_mol": 33.5, "log10_of_the_rate_per_second_with_1_mol_per_L_of_etchant": {"ωB97M-V": 7.9, "PBE0-D3(BJ)": 8.5, "r²SCAN-D4": 8.7, "LC-ωPBE-D3(BJ)": 7.9, "ωB97M-V in C-PCM": 8.7}}], "net_reaction": {"about": "That bond's reaction with the neutral reagent, between separate molecules in the continuum with no explicit water, each at 1 mol/L but for water, which is pure. The form of [NH2][Ti]([OH])([OH])[OH] that is used has NH₃(Ti) and O(Ti) in place of the named form's NH₂(Ti) and OH(Ti), since none was found that is clearly lower by ωB97M-V. Against eight measured equilibria, ωB97M-V's net reactions are 28 kJ/mol (109%) too favourable for the four in which HF replaces a borate's OH, and 6 (47%) off on average for the rest. Against the NBS tables (Wagman et al., J. Phys. Chem. Ref. Data 11, Suppl. 2, 1982), ωB97M-V in SMD hydrates a lone HF 14 kJ/mol (43%) too weakly, and a water 4 kJ/mol (16%) too strongly, which by itself makes the side with HF too high.", "smiles": "F + [NH2][Ti]([OH])([OH])[OH] >> N + [OH][Ti]([OH])([OH])[F]", "free_energy_at_25_C_kJ_per_mol": {"ωB97M-V": -63.4, "PBE0-D3(BJ)": -61.6, "r²SCAN-D4": -68.9, "LC-ωPBE-D3(BJ)": -60.3, "CCSD(T)": -25.2, "ωB97M-V in C-PCM": -71.4}, "energy_without_thermal_terms_by_ωB97M-V_kJ_per_mol": -48.6}, "starts_in_the_search": 10511, "series": ["M(OH)₃–NH₂, in which what changes is the element M", "Ti(OH)₃–NH₂ with each etchant"], "structures_ang": {"the separate cluster": ["N -1.482 -0.209 -0.173", "Ti 0.595 0.201 0.164", "O 1.328 -1.331 0.908", "O 0.614 1.493 1.204", "O 1.339 0.599 -1.489", "H -1.970 0.594 -0.584", "H -1.625 -1.001 -0.810", "H 1.581 -1.404 1.841", "H -1.974 -0.436 0.698", "H 1.593 1.494 -1.760"], "the reactants' complex": ["O -0.435 -2.745 -1.199", "Ti 0.348 0.721 0.962", "O -1.249 -0.565 1.460", "O 1.230 0.605 2.348", "N 1.861 1.741 -0.254", "F -2.471 -1.267 -0.586", "O -0.810 0.650 -1.252", "O -0.656 2.294 1.131", "O 1.197 -1.016 -0.046", "H -0.328 -2.782 -2.162", "H -1.021 -1.334 2.005", "H 2.733 1.208 -0.313", "H 2.098 2.663 0.121", "H 1.532 1.882 -1.213", "H -1.813 -0.905 0.672", "H -1.532 -0.024 -1.151", "H -1.264 1.494 -1.394", "H -1.290 -2.253 -1.042", "H -0.546 2.844 1.921", "H 0.602 -1.683 -0.508", "H 1.814 -1.529 0.498"], "saddle 1": ["O -1.661 0.919 -0.137", "Ti -0.714 -0.299 0.919", "O -0.972 -1.936 -0.385", "O -1.697 -0.757 2.146", "N 0.361 1.314 1.902", "F 1.472 0.182 -0.700", "O 0.600 -1.515 -2.428", "O 0.314 2.471 -1.406", "O 1.177 -1.262 1.281", "H -2.557 1.191 0.114", "H -1.891 -2.163 -0.601", "H 0.858 1.015 2.745", "H -0.267 2.074 2.176", "H 1.057 1.715 1.266", "H -0.464 -1.867 -1.257", "H 1.015 -0.793 -1.874", "H 0.181 -1.063 -3.176", "H -0.538 2.159 -1.037", "H 0.888 1.694 -1.208", "H 1.204 -2.226 1.173", "H 1.635 -0.854 0.488"], "intermediate 1": ["O -1.836 -1.456 -1.577", "Ti -0.373 -0.284 -1.378", "O 1.429 0.599 -0.435", "O -0.042 0.257 -2.909", "N 1.027 -2.000 -1.459", "F -1.324 1.185 -0.589", "O -1.076 2.674 1.607", "O -0.467 -1.189 0.951", "O 0.873 0.896 2.177", "H -2.155 -1.655 -2.470", "H 1.698 1.433 -0.851", "H 1.041 -2.500 -0.567", "H 1.987 -1.712 -1.659", "H 0.761 -2.677 -2.179", "H -1.250 2.158 0.783", "H 0.200 1.624 2.157", "H -1.890 2.604 2.128", "H -1.390 -1.253 1.238", "H -0.044 -0.562 1.578", "H 1.473 1.076 2.916", "H 1.358 0.783 0.539"], "saddle 2": ["O -0.827 -0.163 -2.683", "Ti 0.385 -0.097 -1.255", "O 1.094 1.406 -1.246", "O -1.340 0.347 -0.015", "N -0.694 -2.757 -0.585", "F 1.667 -1.247 -1.969", "O -0.111 0.979 2.278", "O 0.999 -0.894 0.652", "O 1.193 2.963 1.002", "H 0.454 -1.715 0.596", "H 1.214 2.447 0.156", "H -1.395 -3.041 0.104", "H -0.128 -3.587 -0.782", "H -1.214 -2.561 -1.445", "H 0.392 1.785 1.984", "H -1.050 0.646 -3.166", "H -1.116 0.668 0.896", "H 0.689 -0.377 1.435", "H -0.371 1.117 3.201", "H -1.961 0.985 -0.399", "H 2.123 3.096 1.240"], "the products' complex": ["O 0.096 -0.737 2.551", "Ti -0.333 -1.988 1.221", "O -0.745 -3.453 1.889", "O -1.749 -1.298 0.189", "N 1.983 0.372 -0.792", "F 1.163 -2.192 0.111", "O -1.566 1.283 -0.530", "O 0.072 1.188 -2.728", "O 0.552 1.669 1.281", "H 0.120 -0.933 3.500", "H -2.430 1.721 -0.516", "H -2.577 -1.779 0.042", "H 1.404 0.615 -1.626", "H 2.969 0.592 -0.960", "H 1.870 -0.634 -0.578", "H -0.248 1.687 0.710", "H -1.733 0.335 -0.276", "H -0.250 0.513 -3.344", "H -0.618 1.243 -2.021", "H 1.611 0.918 0.021", "H 0.410 0.878 1.854"]}, "run_times": ["search by a learned potential (OrbMol-v2) plus a model of solvation, 7 runs (10 to 21 atoms): 38 to 1,266 s each on 16 vCPUs (AMD EPYC, Intel Xeon).", "convergence of saddles, with the descents to their ends, by B3LYP-D4 in C-PCM water, in PySCF, 6 runs (21 atoms): 357 to 1,509 s each on 8 vCPUs (AMD EPYC, Intel Xeon).", "relaxation of the lowest candidates by B3LYP-D4 in C-PCM water, in PySCF, 6 runs (21 atoms): 159 to 295 s each on 8 vCPUs (AMD EPYC, Intel Xeon).", "vibrations by B3LYP-D4 in C-PCM water, in PySCF, 8 runs (21 atoms): 380 to 570 s each on 16 vCPUs (AMD EPYC, Intel Xeon).", "def2-TZVPD single points in PySCF, in four functionals in SMD water, and in ωB97M-V also in C-PCM and a vacuum, 18 runs (2 to 21 atoms): 11 to 833 s each on 4 vCPUs (AMD EPYC, Intel Xeon).", "search by a learned potential (OrbMol-v2) plus a model of solvation, 4 runs (2 to 10 atoms): 11 to 238 s each on 4 vCPUs (AMD EPYC).", "relaxation of the lowest candidates by B3LYP-D4 in C-PCM water, in PySCF, 9 runs (2 to 11 atoms): 12 to 117 s each on 4 vCPUs (AMD EPYC, Intel Xeon).", "vibrations by B3LYP-D4 in C-PCM water, in PySCF, 6 runs (2 to 11 atoms): 7 to 167 s each on 4 vCPUs (AMD EPYC, Intel Xeon)."]}